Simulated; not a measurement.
{"formula": "CsKAl2Cl8", "space_group": "R-3", "property": "spin–orbit splittings at the band edges", "method": {"name": "r²SCAN with spin–orbit coupling", "program": "dft", "known_error": "In our tests on 11 semiconductors with no atom heavier than tellurium, r²SCAN's split-off energies were typically 5% under the measured ones (in Carrier and Wei, arXiv:cond-mat/0403409), while its gaps are usually too narrow, and its spin splittings have had only one test against measurement (Sakano et al., arXiv:1205.3005)."}, "notes": ["The bands, and so the gap, were made self-consistent with spin–orbit coupling, with no atom moved.", "The crystal has an inversion, which with time reversal keeps every level twofold, so no band's spins are split.", "The remaining notes are on the crystal's structure and ground state.", "The gap of a halide in r²SCAN+rVV10 is typically 25 to 35% too narrow, by our tests."], "values": {"r²SCAN_gap_without_the_coupling_eV": 6.34, "r²SCAN_gap_with_the_coupling_eV": 6.31, "valence_top_at": "Γ", "conduction_bottom_at": "Γ", "valence_spin_splitting_meV": 0, "valence_spin_splitting_coefficient_α_eV_Å": 0, "conduction_spin_splitting_meV": 0, "conduction_spin_splitting_coefficient_α_eV_Å": 0}, "structure": {"cell": {"a": 6.639, "c": 28.102}, "sites": [["Cs", "3a", 0, 0, 0], ["K", "3b", 0, 0, 0.5], ["Al", "6c", 0, 0, 0.2553], ["Cl", "6c", 0, 0, 0.3316], ["Cl", "18f", 0.006, 0.3903, 0.4367]], "relaxed_in": "r²SCAN+rVV10", "starting_structure": "a calculated one from the Alexandria database"}, "ground_state": {"method": "r²SCAN+rVV10", "program": "dft", "energy_above_hull_meV_per_atom": 7, "magnetic_order": "none"}, "notes_on_the_results": {"notes": ["Without the coupling, neither edge is a threefold level that lies clear of the other bands, so no split-off energy is given."]}, "run_times": {"this_property": ["r²SCAN single point, 2 runs (12 atoms): 6 s (32 k-points) and 20 s (108 k-points) on 4 vCPUs (Intel Xeon).", "r²SCAN single point with band energies (12 atoms, 32 k-points, bands at 50 k-points): 7 s on 16 vCPUs (Intel Xeon).", "r²SCAN single point with band energies (12 atoms, 32 k-points, bands at 3 k-points): 14 s on 4 vCPUs (Intel Xeon).", "r²SCAN+SOC single point with band energies (12 atoms, 32 k-points, with a search for the band edges over many further k-points): 15 s on 16 vCPUs (Intel Xeon).", "Together these used 8.5 vCPU-minutes."]}}